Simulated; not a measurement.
{"formula": "CoFe2O4", "space_group": "Imma", "property": "relaxed structure and ground state", "method": {"name": "AM05", "program": "VASP 6.6.1", "in_general": "The crystal is relaxed with density functional theory in VASP, a plane-wave PAW code, using AM05, a GGA functional, with spin. DFT starts from a learned potential's guess (PET-MAD or PET-OMat) where that lies near the starting structure, and from the starting structure too where the guess goes far. A few collinear magnetic orders are tried wherever a moment survives, and the relaxation keeps the starting symmetry unless such an order lowers it. All this is at 0 K, for perfectly ordered crystals, without zero-point energy, spin–orbit coupling, a Hubbard U or long-range dispersion forces. VASP gives the energies, forces and stresses, and our own optimiser moves the atoms and the cell, with the stress corrected for the finite cutoff.", "caveats": ["The ground state's runs didn't search the filling of the open d or f shell, so a state of lower energy, perhaps with a gap, may have been missed.", "The real crystal is a cubic spinel that is mostly inverse, with Co and Fe mixed on the octahedral sites. This is an ordered model of the wholly inverse one, in Imma, whose a and b axes lie at 45° to the cube's."]}, "values": {"volume_Å3_per_atom": 9.67, "density_g_per_cm3": 5.75, "band_gap_eV": 0.0, "magnetic_order": "ferrimagnetic", "net_spin_moment_μB_per_formula_unit": 0.43, "largest_atomic_spin_moment_μB": 3.26}, "structure": {"cell": {"a": 5.704, "b": 5.842, "c": 8.128}, "sites": [["Co", "4a", 0, 0, 0], ["Fe", "4c", 0.25, 0.25, 0.25], ["Fe", "4e", 0, 0.25, 0.6296], ["O", "8h", 0, 0.0087, 0.24], ["O", "8i", 0.2262, 0.25, 0.0052]], "relaxed_in": "AM05", "starting_structure": "a guess, made by putting its elements into the structure of NiFe2O4 from the Materials Project", "before_relaxation": {"space_group": "Imma", "cell": {"a": 5.936, "b": 5.939, "c": 8.341}, "sites": [["Co", "4a", 0, 0, 0], ["Fe", "4c", 0.25, 0.25, 0.25], ["Fe", "4e", 0, 0.25, 0.6225], ["O", "8h", 0, 0.0135, 0.2477], ["O", "8i", 0.2404, 0.25, 0.0084]]}}, "notes_on_the_results": {"notes": ["Relaxed CoFe₂O₄: space group Imma, 14 atoms in the primitive cell, 9.67 Å³ per atom, 5.75 g/cm³", "Neighbours: Co has 6 O at 1.95 Å [CoO₆ octahedron, angles 83 to 97°]. Fe1 has 6 O (2 at 1.99 and 4 at 2.01 Å) [FeO₆ octahedron, angles 85 to 95°]. Fe2 has 4 O (2 at 1.85 and 2 at 1.91 Å) [FeO₄ tetrahedron]. O1 has 3 Fe (1 at 1.85 and 2 at 2.01 Å) and 1 Co at 1.95 Å. O2 has 2 Fe at 1.91 and 1.99 Å and 2 Co at 1.95 Å. The shortest Fe–Fe distance is 2.85 Å, Co–Fe 2.88 Å and Co–Co 2.92 Å.", "Elemental O couldn't be calculated in AM05, so there is no formation energy.", "Magnetism: ferrimagnetic, with a net moment of 0.43 μB per formula unit (μ₀M = 0.074 T). Spins are parallel out to 2.85 Å, and opposed in all of the Fe1–Fe2 pairs at 3.40 Å and in none of the Fe2–Fe2 pairs at 3.46 Å. The moments within atomic spheres, whose radii are about 0.4 of each atom's shortest bond and so grow with it, are Co 0.39, Fe1 3.26, Fe2 −3.01 μB.", "This is the lowest state found from 27 collinear starts. On one structure close to the final one, rougher runs with fewer k-points give the states these energies in meV per Fe, by the share of pairs that are opposed: this order (none of Fe1–Fe1 at 2.85 Å and all of Fe1–Fe2 at 3.40 Å), −247; none of Fe1–Fe1 at 2.85 Å and 2/3 of Fe1–Fe2 at 3.40 Å (no moment on Co), −132; all of Fe1–Fe1 at 2.85 Å and half of Fe1–Fe2 at 3.40 Å (no moment on Co), −39; parallel (0.1 μB on Co and 1.1 to 3.0 μB on Fe), 0. With each relaxed and with the full k-points, this state lies 75 meV per Fe below parallel spins. The list leaves out further states, from +19.0 up.", "Band gap (AM05): none, so it is a metal. The density of states at the Fermi level, averaged over about 0.1 eV, is 0.61 per eV per atom. Its spin polarisation is 4%, in favour of the minority spin."]}, "run_times": {"this_calculation": ["The learned potential PET-OMat, first guess at the structure, which DFT may not use (14 atoms): 10 s on 4 vCPUs (Intel Xeon).", "VASP, AM05 single point, 23 runs (14 atoms): from 52 s (3×3×3 k-mesh, spin-polarised, light settings) to 42 min (128 k-points, spin-polarised, light settings) on 16 vCPUs, summing to 3.4 h.", "VASP, AM05 single point, 10 runs (spin-polarised, light settings): from 4.0 min (28 atoms, 64 k-points) to 27 min (56 atoms, 32 k-points) on 32 vCPUs, summing to 87 min.", "The learned potential PET-OMat, finite-difference Hessian to precondition DFT's relaxation, 5 runs (14 atoms): 8 to 14 s each on 4 vCPUs, summing to 50 s.", "VASP, AM05 relaxation, 5 runs (14 atoms, spin-polarised): from 7.6 min (144 k-points, 3 steps) to 48 min (144 k-points, 11 steps) on 16 vCPUs, summing to 2.2 h.", "VASP, AM05 single point with band energies (14 atoms, 7×7×7 k-mesh, bands at 153 k-points, spin-polarised): 15 min on 16 vCPUs (AMD EPYC).", "Together these used 141 vCPU-hours."]}}